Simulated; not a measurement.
{"formula": "ZnGaSn", "space_group": "F-43m", "property": "Bader charges", "method": {"name": "r²SCAN, with Bader's analysis of the density", "program": "our DFT code", "known_error": "In our tests on over 100 crystals, our DFT code's and VASP's mean charges of an element differed by 0.01 e in the median, and by about 0.3 e at most, in perchlorates, where our DFT code's match a calculation with all the electrons."}, "notes": ["A Bader charge is not an oxidation state: in a salt it's usually smaller, and in an alloy it also counts how the atoms share the space.", "Our own script averages the atoms' charges, and gives any maximum of the density on a bond between two like atoms of a non-metal or metalloid to those atoms.", "Electrons between the atoms, as in an electride, count as an atom's unless the density has a maximum there.", "The values leave out spin–orbit coupling.", "The remaining notes are on the crystal's structure and ground state.", "r²SCAN puts grey tin, the reference for Sn, about 0.1 eV per atom too far below white tin, the metal (against the real difference in Mehl et al., arXiv:2010.07168). So a metal's formation energy can be about 0.1 eV too high for each Sn atom, as our fit to measured intermetallics also finds, with a wide scatter. That changes its energy above the hull only where elemental Sn is a competing phase."], "structure": {"cell": {"a": 6.36}, "sites": [["Zn", "4a", 0, 0, 0], ["Ga", "4c", 0.25, 0.25, 0.25], ["Sn", "4d", 0.75, 0.75, 0.75]], "relaxed_in": "r²SCAN", "starting_structure": "a calculated one from the Alexandria database"}, "values": {"mean_charges_e": {"Zn": -0.08, "Ga": 0.04, "Sn": 0.04}, "mean_basin_volumes_Å3": {"Zn": 16.5, "Ga": 20.9, "Sn": 26.9}}, "ground_state": {"method": "r²SCAN", "program": "our DFT code", "energy_above_hull_meV_per_atom": 118, "magnetic_order": "none"}, "run_times": {"this_property": ["Our DFT code, r²SCAN single point with Bader charges (3 atoms, 15×15×15 k-mesh): 12 s on 4 vCPUs (AMD EPYC)."]}}